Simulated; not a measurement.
{"material": "amorphous Si₀.₈Ta₀.₂O₂.₁ on GaSb", "family": "amorphous insulators on silicon, germanium and other cubic channels", "design": {"channel": "GaSb", "host": "Si", "guest": "Ta", "share": 0.2, "nitrogen": 0}, "what": "one cell of amorphous Si₀.₈Ta₀.₂O₂.₁", "formula": "Ta8O84Si32", "method": "Quenched from the melt with the learned potential PET-MAD, which also gave the vibrations, and relaxed with its cell in r²SCAN (our DFT code). The gap with vibrations is from one snapshot, so its difference from the gap at rest is noisy. A gap is at Γ. It passes over one filled level for every 20 anions, and up to as many empty ones that are spread over fewer than ten atoms. The optical permittivity is from r²SCAN in VASP.", "check_against_measurements": {"summary": "This method failed its check, against internal photoemission from one group on 12 channels and photoemission from seven groups on silicon. Between channels, a change in the insulator's conduction edge over the channel's valence edge was 0.68 eV off (root mean square), where 0.5 was allowed and predicting no change gives 0.70. A change of insulator was 0.69 eV off for electrons, against 0.64, and 0.87 for holes, against 0.92. Without silica, both were about twice as far off as predicting no change. Against internal photoemission, the conduction edges of insulators other than silica lay 0.5 eV too low on silicon, on average, and 0.5 eV too high on germanium. Barriers for holes were 0.7 eV too high on average, and Al₂O₃'s and HfO₂'s on silicon 0.9 to 2.3 eV too high. Nine of the alloy channels weren't compared, SiGe among them. The channel's gap, which the barrier for electrons subtracts, is unchecked, as are the density, the permittivity and the bonds.", "properties": {}}, "caveats": ["By our own rule, a cell is partly crystallised if its cations' strongest Bragg peak is over half a perfect crystal's. Glassy ones have 0.15 to 0.4 of it, and some lie between.", "The hybrid's gaps of these glasses can miss those of real films by about 2 eV either way. Silica's is 9.9 eV against a measured 8.9 (Afanas'ev and Stesmans, 2000)."], "quench_ps": 13.8, "partly_crystallised": false, "density_g_cm3": 3.299, "optical_permittivity_zz": 2.487, "gap_ev": {"r2scan": 5.294, "hse06": 6.486, "dielectric_dependent_pbe0": 8.831, "dielectric_dependent_pbe0_with_vibrations": 8.425}, "cations": {"Si": {"anions_around": 4.0, "median_bond_angstrom": 1.619}, "Ta": {"anions_around": 5.0, "median_bond_angstrom": 1.926}}, "largest_force_left_ev_angstrom": 0.033, "structure_from_learned_potential": {"lattice_angstrom": [[12.294, 0.0, 0.0], [0.0, 12.294, 0.0], [0.0, 0.0, 12.294]], "sites_fractional": [["O", 0.655, 0.0941, 0.105], ["O", 0.5605, 0.0187, 0.6792], ["O", 0.2384, 0.0182, 0.1554], ["O", 0.2902, 0.7182, 0.2902], ["O", 0.7976, 0.5404, 0.6279], ["O", 0.9615, 0.025, 0.2672], ["O", 0.0101, 0.6396, 0.6085], ["Ta", 0.9057, 0.3833, 0.6044], ["O", 0.7175, 0.5394, 0.0448], ["O", 0.9308, 0.2717, 0.0572], ["O", 0.3535, 0.4343, 0.9169], ["O", 0.4378, 0.8131, 0.1503], ["O", 0.4559, 0.2393, 0.883], ["O", 0.599, 0.9085, 0.0149], ["Si", 0.2602, 0.7166, 0.951], ["O", 0.3974, 0.4397, 0.121], ["Si", 0.3939, 0.5153, 0.0131], ["Si", 0.328, 0.9321, 0.8679], ["O", 0.9109, 0.2269, 0.2529], ["O", 0.0229, 0.8477, 0.5738], ["O", 0.2421, 0.248, 0.8703], ["Ta", 0.4922, 0.3508, 0.6068], ["Ta", 0.2481, 0.0055, 0.2948], ["Si", 0.6069, 0.5939, 0.0904], ["Si", 0.8744, 0.114, 0.3082], ["O", 0.9831, 0.4547, 0.1938], ["Si", 0.5655, 0.8412, 0.1223], ["O", 0.2728, 0.1477, 0.3511], ["O", 0.6241, 0.7225, 0.113], ["Si", 0.9197, 0.198, 0.949], ["Si", 0.8781, 0.6524, 0.6128], ["Si", 0.4763, 0.4427, 0.2271], ["O", 0.7825, 0.2922, 0.5723], ["O", 0.1417, 0.1382, 0.7081], ["O", 0.7987, 0.6802, 0.9107], ["O", 0.2637, 0.3449, 0.4409], ["Si", 0.8445, 0.7214, 0.3683], ["O", 0.7242, 0.4929, 0.8285], ["O", 0.5698, 0.5329, 0.2018], ["O", 0.312, 0.6179, 0.0211], ["Ta", 0.6652, 0.9544, 0.5872], ["O", 0.1129, 0.6058, 0.2631], ["Si", 0.9908, 0.5843, 0.2197], ["O", 0.9165, 0.8284, 0.3377], ["O", 0.9744, 0.6533, 0.1088], ["O", 0.5315, 0.3272, 0.2554], ["Si", 0.6861, 0.5245, 0.7074], ["O", 0.9952, 0.2638, 0.634], ["O", 0.583, 0.683, 0.515], ["O", 0.4201, 0.7133, 0.6615], ["Si", 0.3283, 0.46, 0.4346], ["Si", 0.0293, 0.7639, 0.0619], ["O", 0.9596, 0.4394, 0.4864], ["Si", 0.5655, 0.2458, 0.3533], ["Si", 0.9471, 0.9341, 0.6378], ["O", 0.7552, 0.9113, 0.8748], ["O", 0.2422, 0.5584, 0.4316], ["O", 0.2057, 0.7342, 0.6278], ["O", 0.9528, 0.8199, 0.9712], ["Si", 0.0081, 0.9028, 0.278], ["O", 0.1276, 0.182, 0.4934], ["O", 0.4406, 0.9969, 0.873], ["Si", 0.0912, 0.7356, 0.5638], ["Si", 0.7844, 0.5525, 0.9325], ["O", 0.3661, 0.9122, 0.3273], ["O", 0.6312, 0.1128, 0.8716], ["O", 0.7154, 0.7333, 0.3421], ["O", 0.8993, 0.4894, 0.9434], ["Si", 0.1279, 0.2739, 0.949], ["Si", 0.5509, 0.7145, 0.64], ["O", 0.4997, 0.7444, 0.338], ["O", 0.3494, 0.1294, 0.7262], ["O", 0.8398, 0.096, 0.9649], ["O", 0.541, 0.2262, 0.6785], ["O", 0.8163, 0.9314, 0.608], ["Ta", 0.6959, 0.0271, 0.9702], ["O", 0.0776, 0.3825, 0.8955], ["O", 0.3131, 0.8752, 0.7485], ["Si", 0.7572, 0.1989, 0.4836], ["O", 0.3789, 0.3596, 0.72], ["Ta", 0.8611, 0.8105, 0.8485], ["O", 0.605, 0.9224, 0.2217], ["O", 0.2314, 0.0251, 0.8738], ["Ta", 0.019, 0.3088, 0.1806], ["O", 0.8961, 0.619, 0.304], ["O", 0.5532, 0.123, 0.3011], ["O", 0.6861, 0.0985, 0.5287], ["O", 0.9562, 0.9074, 0.7661], ["O", 0.615, 0.432, 0.6458], ["Si", 0.9522, 0.4042, 0.858], ["O", 0.6068, 0.6263, 0.7192], ["O", 0.1433, 0.2902, 0.0779], ["Si", 0.1942, 0.2432, 0.3975], ["O", 0.8696, 0.1456, 0.4364], ["O", 0.1201, 0.7245, 0.4358], ["Si", 0.1945, 0.6526, 0.3547], ["O", 0.0495, 0.1697, 0.9231], ["O", 0.0406, 0.8482, 0.1626], ["O", 0.4069, 0.4654, 0.5381], ["O", 0.9522, 0.4544, 0.738], ["O", 0.9892, 0.0514, 0.5997], ["O", 0.3173, 0.8362, 0.9577], ["O", 0.8853, 0.2875, 0.8566], ["O", 0.2697, 0.6807, 0.8231], ["Si", 0.6062, 0.7618, 0.4112], ["Si", 0.3036, 0.7486, 0.7137], ["O", 0.7583, 0.0603, 0.2813], ["Si", 0.3676, 0.3256, 0.8461], ["Si", 0.0636, 0.1579, 0.605], ["O", 0.4005, 0.4767, 0.3268], ["Si", 0.3969, 0.7948, 0.2752], ["O", 0.6934, 0.2589, 0.3839], ["O", 0.5007, 0.278, 0.4655], ["O", 0.8463, 0.7291, 0.7128], ["O", 0.5142, 0.5683, 0.9979], ["O", 0.1398, 0.7324, 0.9996], ["O", 0.8437, 0.7034, 0.4979], ["Ta", 0.4981, 0.1151, 0.7817], ["Si", 0.6387, 0.0507, 0.2294], ["O", 0.1169, 0.2834, 0.2986], ["O", 0.6145, 0.8254, 0.6638], ["Si", 0.2378, 0.1264, 0.7915], ["O", 0.1226, 0.9266, 0.3411], ["O", 0.6196, 0.8871, 0.4563]]}, "structure_after_r2scan": {"lattice_angstrom": [[12.225, -0.255, 0.297], [-0.255, 12.186, -0.045], [0.297, -0.045, 12.48]], "sites_fractional": [["O", 0.673, 0.0897, 0.1174], ["O", 0.599, 0.0331, 0.7069], ["O", 0.2591, 0.9898, 0.1308], ["O", 0.2916, 0.7057, 0.2942], ["O", 0.7996, 0.5405, 0.6313], ["O", 0.9656, 0.0266, 0.2766], ["O", 0.0044, 0.6435, 0.6106], ["Ta", 0.9163, 0.3877, 0.597], ["O", 0.7141, 0.5312, 0.0345], ["O", 0.9301, 0.2795, 0.0467], ["O", 0.3532, 0.4327, 0.9389], ["O", 0.4451, 0.7897, 0.1577], ["O", 0.4615, 0.2487, 0.89], ["O", 0.588, 0.9127, 0.0222], ["Si", 0.2569, 0.7157, 0.9565], ["O", 0.3938, 0.4524, 0.1415], ["Si", 0.391, 0.521, 0.0299], ["Si", 0.3241, 0.9344, 0.8666], ["O", 0.8948, 0.2159, 0.2328], ["O", 0.032, 0.8528, 0.5796], ["O", 0.2466, 0.2505, 0.8719], ["Ta", 0.4835, 0.3497, 0.6079], ["Ta", 0.2536, 0.9923, 0.269], ["Si", 0.6131, 0.5958, 0.0893], ["Si", 0.8726, 0.1115, 0.3097], ["O", 0.9785, 0.4518, 0.1978], ["Si", 0.5694, 0.8359, 0.1261], ["O", 0.2631, 0.1414, 0.3121], ["O", 0.6408, 0.726, 0.1089], ["Si", 0.9214, 0.1996, 0.9428], ["Si", 0.8734, 0.6584, 0.6116], ["Si", 0.4811, 0.4497, 0.2375], ["O", 0.7867, 0.2983, 0.5716], ["O", 0.1566, 0.1553, 0.7], ["O", 0.787, 0.672, 0.8942], ["O", 0.2687, 0.3378, 0.3959], ["Si", 0.8377, 0.717, 0.3707], ["O", 0.7122, 0.4803, 0.8203], ["O", 0.5801, 0.5362, 0.2024], ["O", 0.3082, 0.6211, 0.0273], ["Ta", 0.6731, 0.9596, 0.5936], ["O", 0.1013, 0.6115, 0.2713], ["Si", 0.9824, 0.5825, 0.2257], ["O", 0.9153, 0.8225, 0.3339], ["O", 0.966, 0.651, 0.1174], ["O", 0.5293, 0.3308, 0.263], ["Si", 0.6809, 0.5236, 0.7038], ["O", 0.0104, 0.2721, 0.6152], ["O", 0.5806, 0.6819, 0.523], ["O", 0.4166, 0.7015, 0.6703], ["Si", 0.3234, 0.4543, 0.4306], ["Si", 0.0185, 0.7605, 0.0586], ["O", 0.967, 0.4509, 0.48], ["Si", 0.5652, 0.2479, 0.356], ["Si", 0.9523, 0.9387, 0.6404], ["O", 0.7499, 0.9085, 0.8837], ["O", 0.2301, 0.5439, 0.4272], ["O", 0.2034, 0.7314, 0.6384], ["O", 0.9485, 0.8021, 0.9613], ["Si", 0.0033, 0.9014, 0.2683], ["O", 0.1453, 0.1753, 0.4838], ["O", 0.4374, 0.0044, 0.8737], ["Si", 0.095, 0.7383, 0.5707], ["Si", 0.777, 0.5431, 0.9185], ["O", 0.3669, 0.9084, 0.32], ["O", 0.6281, 0.1257, 0.8955], ["O", 0.7102, 0.7316, 0.3481], ["O", 0.8948, 0.4891, 0.9265], ["Si", 0.1288, 0.2805, 0.945], ["Si", 0.5485, 0.7137, 0.6471], ["O", 0.4948, 0.7459, 0.3542], ["O", 0.3614, 0.1327, 0.7309], ["O", 0.8426, 0.0934, 0.96], ["O", 0.5411, 0.2331, 0.6797], ["O", 0.8233, 0.937, 0.6055], ["Ta", 0.6938, 0.0292, 0.9766], ["O", 0.0822, 0.3872, 0.8888], ["O", 0.3179, 0.8719, 0.7509], ["Si", 0.7575, 0.2073, 0.4812], ["O", 0.3861, 0.3705, 0.7359], ["Ta", 0.8545, 0.8101, 0.8467], ["O", 0.6029, 0.9168, 0.2266], ["O", 0.2257, 0.0243, 0.8642], ["Ta", 0.0113, 0.3066, 0.1741], ["O", 0.8826, 0.6097, 0.3095], ["O", 0.5557, 0.1233, 0.3034], ["O", 0.687, 0.1013, 0.5256], ["O", 0.9522, 0.9153, 0.7675], ["O", 0.6058, 0.442, 0.6313], ["Si", 0.9586, 0.4046, 0.8477], ["O", 0.6103, 0.6303, 0.7221], ["O", 0.1411, 0.2969, 0.0721], ["Si", 0.1907, 0.2333, 0.3726], ["O", 0.873, 0.1607, 0.4307], ["O", 0.1301, 0.7251, 0.4457], ["Si", 0.1892, 0.6451, 0.3599], ["O", 0.0519, 0.1721, 0.9186], ["O", 0.0183, 0.8595, 0.1457], ["O", 0.376, 0.4421, 0.5449], ["O", 0.9638, 0.4545, 0.7296], ["O", 0.9993, 0.0577, 0.6036], ["O", 0.314, 0.8389, 0.9566], ["O", 0.8925, 0.2836, 0.8476], ["O", 0.2624, 0.6766, 0.8307], ["Si", 0.6027, 0.7638, 0.4211], ["Si", 0.3007, 0.7431, 0.7212], ["O", 0.7563, 0.047, 0.2983], ["Si", 0.3724, 0.3318, 0.8582], ["Si", 0.0792, 0.1646, 0.5985], ["O", 0.4202, 0.4933, 0.3449], ["Si", 0.3994, 0.7858, 0.2822], ["O", 0.6933, 0.2657, 0.3862], ["O", 0.4967, 0.273, 0.4687], ["O", 0.8394, 0.7408, 0.7061], ["O", 0.5128, 0.5764, 0.0083], ["O", 0.1352, 0.7294, 0.0069], ["O", 0.8412, 0.705, 0.4986], ["Ta", 0.5082, 0.1254, 0.7931], ["Si", 0.6426, 0.0456, 0.2384], ["O", 0.0977, 0.2685, 0.292], ["O", 0.6034, 0.8328, 0.6686], ["Si", 0.2423, 0.1304, 0.7874], ["O", 0.1241, 0.9119, 0.3163], ["O", 0.6225, 0.8892, 0.4656]]}, "run_times": ["r²SCAN and HSE06 on the channel's crystal in our DFT code (8 atoms): 64 s on 16 vCPUs (AMD EPYC).", "melt, quench and vibrations of the glass with PET-MAD, 6 runs (124 atoms): 1,035 to 2,204 s each on 4 vCPUs (AMD EPYC, Intel Xeon).", "r²SCAN relaxation of the glass in our DFT code, 6 runs (124 atoms): 179 to 843 s each on 16 vCPUs (AMD EPYC).", "levels of the glass in our DFT code, once with HSE06 and twice with dielectric-dependent PBE0, 6 runs (124 atoms): 319 to 1,192 s each on 16 vCPUs (AMD EPYC, Intel Xeon).", "melt and quench of the insulator on the channel with PET-MAD, 10 runs (255 atoms): 961 to 4,937 s each on 16 vCPUs (AMD EPYC, Intel Xeon).", "r²SCAN relaxation of the stack in our DFT code, 10 runs (255 atoms): 377 to 817 s each on 16 vCPUs (AMD EPYC, Intel Xeon)."]}